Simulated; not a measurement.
{"material": "amorphous Si₀.₇Hf₀.₃O₂ on 4H-SiC", "family": "amorphous insulators on GaN and silicon carbide", "design": {"channel": "4H-SiC", "host": "Si", "guest": "Hf", "share": 0.3, "nitrogen": 0}, "what": "one cell of amorphous Si₀.₇Hf₀.₃O₂", "formula": "Hf11O74Si26", "method": "Quenched from the melt with the learned potential PET-MAD, which also gave the vibrations, and relaxed with its cell in r²SCAN (our DFT code). The gap with vibrations is from one snapshot, so its difference from the gap at rest is noisy. A gap is at Γ. It passes over one filled level for every 20 anions, and up to as many empty ones that are spread over fewer than ten atoms. The optical permittivity is from r²SCAN in VASP.", "check_against_measurements": {"summary": "Barriers for holes were compared with 18 photoemission values from three groups, mostly of simple oxides on GaN. A change of insulator within one group's values was 0.63 eV off, against 1.03 eV for predicting no change, but among the metal oxides alone it was hardly better than predicting no change. Barriers for electrons failed the same check (1.6 eV off, no better than no change), and oxynitrides, the interface's own dipole and the other properties are unchecked.", "properties": {"barrier for holes": {"bar": "missed, with an error in a change of 0.63 eV, where 0.5 was allowed and predicting no change gives 1.03", "least_change_taken_as_resolved": "0.65 eV"}}, "failed": {"barrier for electrons": "an error in a change of 1.63 eV, against a bar of 0.50 and 1.60 for predicting no change"}}, "known_limit": "Against 12 measured cases on GaN and SiC, ten of this method's conduction edges were within about 0.8 eV, as often high as low. MgO's was about 3 eV too low, and that of an oxide of Al and Ti 1.5 eV too high. So a change in the barrier for electrons between insulators was no better than predicting none.", "caveats": ["By our own rule, a cell is partly crystallised if its cations' strongest Bragg peak is over half a perfect crystal's. Glassy ones have 0.15 to 0.4 of it, and some lie between.", "The hybrid's gaps of these glasses can miss those of real films by about 2 eV either way. Silica's is 9.9 eV against a measured 8.9 (Afanas'ev and Stesmans, 2000), and MgO's barriers on GaN are 2.3 eV for holes and 0.1 for electrons, against a measured 1.2 and 2.8 (Supardan and colleagues, 2019)."], "quench_ps": 13.8, "partly_crystallised": false, "density_g_cm3": 3.949, "optical_permittivity_zz": 2.563, "gap_ev": {"r2scan": 5.24, "hse06": 6.398, "dielectric_dependent_pbe0": 8.569, "dielectric_dependent_pbe0_with_vibrations": 8.369}, "cations": {"Hf": {"anions_around": 5.273, "median_bond_angstrom": 1.991}, "Si": {"anions_around": 4.038, "median_bond_angstrom": 1.62}}, "largest_force_left_ev_angstrom": 0.042, "structure_from_learned_potential": {"lattice_angstrom": [[12.01, 0.0, 0.0], [0.0, 12.01, 0.0], [0.0, 0.0, 12.01]], "sites_fractional": [["Hf", 0.8997, 0.3608, 0.9191], ["O", 0.6613, 0.8299, 0.284], ["O", 0.7048, 0.1964, 0.8475], ["Si", 0.9679, 0.5283, 0.2], ["Si", 0.0435, 0.2799, 0.2207], ["Si", 0.1268, 0.6977, 0.1233], ["Si", 0.0764, 0.0719, 0.1073], ["O", 0.456, 0.5191, 0.5919], ["O", 0.0443, 0.7531, 0.4598], ["O", 0.1142, 0.0134, 0.9933], ["O", 0.1094, 0.2022, 0.1277], ["O", 0.921, 0.3339, 0.7604], ["Si", 0.844, 0.8437, 0.8467], ["O", 0.8451, 0.8524, 0.7081], ["Si", 0.738, 0.6031, 0.8634], ["O", 0.7089, 0.5865, 0.7306], ["O", 0.4414, 0.5639, 0.0494], ["O", 0.122, 0.689, 0.6801], ["O", 0.779, 0.0082, 0.316], ["O", 0.8381, 0.5099, 0.1723], ["Si", 0.1634, 0.0038, 0.664], ["O", 0.9353, 0.8161, 0.2849], ["O", 0.341, 0.6276, 0.3642], ["O", 0.9676, 0.2782, 0.5554], ["O", 0.4212, 0.8743, 0.9145], ["O", 0.7451, 0.1173, 0.0887], ["Si", 0.8702, 0.3238, 0.6371], ["O", 0.2462, 0.6495, 0.0861], ["Hf", 0.3249, 0.8377, 0.7892], ["O", 0.0416, 0.4303, 0.9522], ["Si", 0.3715, 0.5005, 0.332], ["O", 0.3279, 0.0971, 0.3269], ["O", 0.5635, 0.26, 0.6889], ["O", 0.5224, 0.0539, 0.9779], ["Si", 0.4451, 0.2155, 0.6458], ["Si", 0.5745, 0.7893, 0.1907], ["O", 0.6934, 0.3745, 0.2703], ["Hf", 0.0009, 0.7709, 0.6137], ["Hf", 0.9316, 0.9777, 0.2826], ["O", 0.1217, 1.0, 0.2163], ["O", 0.7492, 0.9328, 0.8825], ["O", 0.499, 0.2596, 0.2478], ["O", 0.2577, 0.4449, 0.0087], ["Hf", 0.2275, 0.2145, 0.7336], ["O", 0.0364, 0.4117, 0.198], ["O", 0.186, 0.552, 0.8347], ["Si", 0.8568, 0.1928, 0.0981], ["Hf", 0.6904, 0.9037, 0.6514], ["O", 0.4797, 0.748, 0.4717], ["O", 0.1009, 0.2597, 0.3397], ["O", 0.1512, 0.0776, 0.778], ["Hf", 0.0607, 0.1769, 0.4716], ["Hf", 0.2829, 0.9649, 0.2559], ["O", 0.454, 0.7728, 0.2483], ["Si", 0.7394, 0.4198, 0.1531], ["O", 0.4433, 0.1358, 0.5415], ["O", 0.5036, 0.475, 0.3205], ["Si", 0.0888, 0.8878, 0.9475], ["O", 0.1325, 0.7333, 0.254], ["O", 0.6871, 0.6107, 0.5266], ["O", 0.3593, 0.9618, 0.1108], ["O", 0.1825, 0.8472, 0.8618], ["Si", 0.3939, 0.7512, 0.3683], ["Si", 0.6735, 0.9398, 0.3628], ["O", 0.6349, 0.4666, 0.084], ["O", 0.2411, 0.5072, 0.6266], ["O", 0.566, 0.2909, 0.4379], ["O", 0.28, 0.9363, 0.6664], ["O", 0.1936, 0.3324, 0.8341], ["Si", 0.5677, 0.3526, 0.3185], ["Si", 0.4605, 0.943, 0.024], ["O", 0.5767, 0.7939, 0.6854], ["O", 0.0274, 0.6079, 0.1083], ["O", 0.9666, 0.8763, 0.891], ["O", 0.8055, 0.4976, 0.9076], ["O", 0.7745, 0.2285, 0.6379], ["Si", 0.0208, 0.7231, 0.3325], ["O", 0.0946, 0.8075, 0.0546], ["Hf", 0.6799, 0.0697, 0.9494], ["Hf", 0.5453, 0.6588, 0.5894], ["O", 0.9268, 0.2057, 0.9828], ["Si", 0.5748, 0.5806, 0.0489], ["O", 0.5636, 0.0149, 0.3548], ["Si", 0.2211, 0.6063, 0.717], ["O", 0.9765, 0.5953, 0.3177], ["O", 0.1762, 0.122, 0.582], ["O", 0.3127, 0.4776, 0.2131], ["O", 0.9914, 0.0455, 0.4176], ["Si", 0.3468, 0.4468, 0.5673], ["O", 0.059, 0.9294, 0.6312], ["O", 0.8102, 0.718, 0.8798], ["Si", 0.1676, 0.4409, 0.9091], ["O", 0.7005, 0.903, 0.4914], ["O", 0.8882, 0.6497, 0.6144], ["O", 0.6145, 0.6731, 0.1382], ["O", 0.3509, 0.3203, 0.6248], ["O", 0.618, 0.6163, 0.9257], ["O", 0.7961, 0.3246, 0.0733], ["O", 0.9153, 0.2311, 0.219], ["Hf", 0.478, 0.1524, 0.3782], ["O", 0.8184, 0.4412, 0.5962], ["O", 0.9424, 0.0509, 0.1269], ["Si", 0.6739, 0.1872, 0.7156], ["O", 0.5612, 0.8777, 0.0895], ["O", 0.3775, 0.1609, 0.751], ["O", 0.6496, 0.0553, 0.6943], ["Si", 0.7821, 0.5696, 0.6137], ["O", 0.3227, 0.4261, 0.4354], ["O", 0.3337, 0.6829, 0.7319], ["Si", 0.3167, 0.5332, 0.0901], ["O", 0.3044, 0.8509, 0.3728]]}, "structure_after_r2scan": {"lattice_angstrom": [[11.457, 0.141, 0.359], [0.141, 11.675, -0.014], [0.359, -0.014, 12.202]], "sites_fractional": [["Hf", 0.886, 0.3409, 0.9011], ["O", 0.6556, 0.8261, 0.285], ["O", 0.7268, 0.2292, 0.8401], ["Si", 0.9572, 0.5354, 0.2007], ["Si", 0.0452, 0.2783, 0.2096], ["Si", 0.1194, 0.7068, 0.1164], ["Si", 0.0847, 0.0642, 0.0943], ["O", 0.4593, 0.5084, 0.5695], ["O", 0.0567, 0.7395, 0.4599], ["O", 0.1263, 0.0101, 0.9781], ["O", 0.1062, 0.2019, 0.1053], ["O", 0.9484, 0.3257, 0.7464], ["Si", 0.8504, 0.8453, 0.8407], ["O", 0.8345, 0.858, 0.7056], ["Si", 0.7337, 0.6035, 0.8626], ["O", 0.6964, 0.5886, 0.7355], ["O", 0.433, 0.5384, 0.0465], ["O", 0.1337, 0.6884, 0.6852], ["O", 0.7659, 0.0203, 0.3271], ["O", 0.8209, 0.5238, 0.1816], ["Si", 0.1791, 0.9968, 0.6572], ["O", 0.9309, 0.8347, 0.3105], ["O", 0.3211, 0.6337, 0.3681], ["O", 0.0077, 0.2834, 0.5392], ["O", 0.4325, 0.8913, 0.9189], ["O", 0.7305, 0.1198, 0.1069], ["Si", 0.8999, 0.3211, 0.6246], ["O", 0.2461, 0.6545, 0.0786], ["Hf", 0.3676, 0.8366, 0.7835], ["O", 0.0253, 0.4158, 0.9462], ["Si", 0.3493, 0.5025, 0.3323], ["O", 0.2899, 0.1038, 0.3603], ["O", 0.5769, 0.2692, 0.6835], ["O", 0.5432, 0.0685, 0.9782], ["Si", 0.4622, 0.2065, 0.6457], ["Si", 0.5614, 0.7955, 0.1964], ["O", 0.6872, 0.3636, 0.2705], ["Hf", 0.0115, 0.767, 0.6126], ["Hf", 0.9302, 0.999, 0.2885], ["O", 0.1292, 0.0001, 0.2055], ["O", 0.7666, 0.9402, 0.9016], ["O", 0.4848, 0.2497, 0.2569], ["O", 0.2334, 0.4362, 0.0234], ["Hf", 0.2291, 0.2101, 0.7334], ["O", 0.0224, 0.412, 0.1908], ["O", 0.1909, 0.5527, 0.8463], ["Si", 0.856, 0.1802, 0.1037], ["Hf", 0.6777, 0.9107, 0.6497], ["O", 0.4613, 0.7493, 0.4785], ["O", 0.119, 0.2651, 0.3146], ["O", 0.1507, 0.0681, 0.7721], ["Hf", 0.112, 0.1759, 0.4494], ["Hf", 0.2868, 0.966, 0.2652], ["O", 0.4302, 0.8055, 0.2619], ["Si", 0.7387, 0.4179, 0.1575], ["O", 0.4797, 0.1128, 0.5515], ["O", 0.4877, 0.4756, 0.3103], ["Si", 0.1024, 0.8817, 0.9301], ["O", 0.1287, 0.7454, 0.2438], ["O", 0.682, 0.6193, 0.538], ["O", 0.3667, 0.9889, 0.1186], ["O", 0.2121, 0.8299, 0.8592], ["Si", 0.3704, 0.7603, 0.3828], ["Si", 0.6587, 0.9395, 0.3636], ["O", 0.6346, 0.459, 0.0843], ["O", 0.2421, 0.4931, 0.6407], ["O", 0.5408, 0.2974, 0.4413], ["O", 0.3022, 0.9268, 0.6658], ["O", 0.2075, 0.3282, 0.8404], ["Si", 0.5531, 0.3492, 0.3186], ["Si", 0.4719, 0.9597, 0.0259], ["O", 0.5451, 0.8111, 0.6947], ["O", 0.0192, 0.6137, 0.1064], ["O", 0.9863, 0.8677, 0.8603], ["O", 0.797, 0.4868, 0.8954], ["O", 0.8017, 0.221, 0.6272], ["Si", 0.02, 0.7297, 0.3366], ["O", 0.081, 0.8125, 0.0437], ["Hf", 0.7088, 0.093, 0.95], ["Hf", 0.5228, 0.6597, 0.597], ["O", 0.895, 0.1754, 0.969], ["Si", 0.5655, 0.575, 0.056], ["O", 0.5357, 0.0071, 0.3473], ["Si", 0.2313, 0.6009, 0.7263], ["O", 0.9695, 0.6024, 0.3161], ["O", 0.2012, 0.1167, 0.5812], ["O", 0.2857, 0.4825, 0.2198], ["O", 0.0102, 0.0587, 0.4123], ["Si", 0.3451, 0.4348, 0.5611], ["O", 0.0719, 0.9264, 0.6197], ["O", 0.8152, 0.7155, 0.8724], ["Si", 0.1608, 0.4353, 0.9145], ["O", 0.678, 0.9065, 0.4924], ["O", 0.8898, 0.6499, 0.6204], ["O", 0.5804, 0.6659, 0.1538], ["O", 0.3562, 0.3033, 0.6112], ["O", 0.6145, 0.626, 0.9392], ["O", 0.815, 0.3248, 0.0813], ["O", 0.9166, 0.2144, 0.224], ["Hf", 0.4571, 0.1513, 0.3917], ["O", 0.8269, 0.4391, 0.5985], ["O", 0.9429, 0.0424, 0.1199], ["Si", 0.6941, 0.1993, 0.7146], ["O", 0.564, 0.8796, 0.0927], ["O", 0.3874, 0.1557, 0.7516], ["O", 0.6646, 0.0626, 0.7161], ["Si", 0.7794, 0.5701, 0.6186], ["O", 0.3023, 0.4225, 0.4362], ["O", 0.3589, 0.6682, 0.7246], ["Si", 0.3007, 0.5262, 0.0935], ["O", 0.2729, 0.861, 0.3952]]}, "run_times": ["r²SCAN and HSE06 on the channel's crystal in our DFT code (8 atoms): 8 s on 16 vCPUs (Intel Xeon).", "melt, quench and vibrations of the glass with PET-MAD, 6 runs (111 atoms): 2,100 to 2,562 s each on 4 vCPUs (AMD EPYC).", "r²SCAN relaxation of the glass in our DFT code, 6 runs (111 atoms): 136 to 384 s each on 16 vCPUs (AMD EPYC, Intel Xeon).", "levels of the glass in our DFT code, once with HSE06 and twice with dielectric-dependent PBE0, 6 runs (111 atoms): 381 to 595 s each on 16 vCPUs (AMD EPYC, Intel Xeon).", "melt and quench of the insulator on the channel with PET-MAD, 10 runs (282 atoms): 1,130 to 2,326 s each on 16 vCPUs (AMD EPYC).", "r²SCAN relaxation of the stack in our DFT code, 10 runs (378 atoms): 210 to 433 s each on 16 vCPUs (AMD EPYC, Intel Xeon)."]}